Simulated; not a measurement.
{"formula": "K3Ac2BiS6", "space_group": "C2/m", "property": "spin–orbit splittings at the band edges", "method": {"name": "r²SCAN with spin–orbit coupling", "program": "dft", "known_error": "In our tests on 11 semiconductors with no atom heavier than tellurium, r²SCAN's split-off energies were typically 5% under the measured ones (in Carrier and Wei, arXiv:cond-mat/0403409), while its gaps are usually too narrow, and its spin splittings have had only one test against measurement (Sakano et al., arXiv:1205.3005)."}, "notes": ["The bands, and so the gap, were made self-consistent with spin–orbit coupling, with no atom moved.", "The crystal has an inversion, which with time reversal keeps every level twofold, so no band's spins are split.", "Coordinates of k are in the reciprocal axes of the conventional cell.", "The remaining notes are on the crystal's structure and ground state.", "Without spin–orbit coupling, the gap in r²SCAN+rVV10 of a compound of Pb, Bi or Po can be far wider than the real one, as it is in PbTe and Bi₂Te₃.", "With spin–orbit coupling a gap in r²SCAN+rVV10 is usually too narrow, so it needn't be nearer the real one than the gap without."], "structure": {"cell": {"a": 7.462, "b": 12.924, "c": 7.721, "beta": 108.79}, "sites": [["K", "2a", 0, 0, 0], ["K", "4g", 0, 0.3349, 0], ["Bi", "2d", 0, 0.5, 0.5], ["Ac", "4h", 0, 0.1668, 0.5], ["S", "4i", 0.2503, 0, 0.716], ["S", "8j", 0.2333, 0.3391, 0.7174]], "relaxed_in": "r²SCAN+rVV10", "starting_structure": "a calculated one from the Alexandria database"}, "values": {"r²SCAN_gap_without_the_coupling_eV": 3.37, "r²SCAN_gap_with_the_coupling_eV": 2.76, "valence_top_at": "near k = (0.26, 0.01, 0.2)", "conduction_bottom_at": "near k = (0.2, 0.53, −0.2)", "valence_spin_splitting_meV": 0, "valence_spin_splitting_coefficient_α_eV_Å": 0, "conduction_spin_splitting_meV": 0, "conduction_spin_splitting_coefficient_α_eV_Å": 0}, "ground_state": {"method": "r²SCAN+rVV10", "program": "dft", "energy_above_hull_meV_per_atom": 3, "magnetic_order": "none"}, "notes_on_the_results": {"notes": ["Without the coupling, neither edge is a threefold level that lies clear of the other bands, so no split-off energy is given."]}, "run_times": {"this_property": ["r²SCAN single point, 2 runs (12 atoms): 10 s (3×3×3 k-mesh) and 29 s (5×5×5 k-mesh) on 4 vCPUs (AMD EPYC).", "r²SCAN single point with band energies, 2 runs (12 atoms, 3×3×3 k-mesh): 10 s (bands at 56 k-points) and 12 s (bands at 70 k-points) on 16 vCPUs (AMD EPYC).", "r²SCAN single point with band energies (12 atoms, 3×3×3 k-mesh, bands at 15 k-points): 16 s on 4 vCPUs (AMD EPYC).", "r²SCAN+SOC single point with band energies (12 atoms, 3×3×3 k-mesh, with a search for the band edges over many further k-points): 6.9 min on 16 vCPUs (AMD EPYC).", "Together these used 2.0 vCPU-hours."]}}